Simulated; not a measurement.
{"formula": "ScTaO4", "space_group": "P2/c", "property": "point defect", "of": {"defect": "interstitial O"}, "method": {"name": "r²SCAN supercell at one k-point, searched from several starting structures in PBEsol, relaxed in VASP, given its energies by single points in our DFT code, corrected for its size, and set against HSE06's band edges, with VASP's changes of energy in a larger supercell of 240 atoms", "program": "VASP 6.6.1 for the supercells' structures, with our DFT code for their energies, our DFT code for the band edges and the permittivity, and pydefect 0.10.1 for the correction", "known_error": "This sort of defect wasn't checked systematically, but donors' levels deeper than 0.1 eV were 0.4 eV from measured ones on average, and anion vacancies' 0.6 eV; formation energies were 0.5 eV off for Schottky and Frenkel pairs, nearly all in halides, and a like calculation of neutral oxygen vacancies was 0.8 eV off; those tests had no larger supercell. All those tests but the oxygen vacancies' had VASP's energies for the supercells, and not our DFT code's. The cells weren't relaxed again in our DFT code, which would usually change the energies only slightly. A capture's relaxation and emission peak are more sensitive to that."}, "notes": ["Charges from +4 to −2 were calculated, in a supercell of 96 atoms whose images lie 11.2 Å apart. There, at one mean-value k-point, away from Γ, VASP relaxed 44 defect structures with PBEsol, and then, with r²SCAN, the best at each charge that the defect held. A relaxation stops, often at its first step in the second functional, once it is predicted to gain under 4 meV more in the first or 8 meV in the second, and that gain is counted. One that runs out of steps may have up to 50 meV left. The size correction (after Kumagai and Oba) uses a static permittivity of 19 to 28 by axis.", "The remaining notes are on the crystal's structure and ground state.", "In a wide-gap oxide of Ti, V, Nb, Ta, Mo or W, the gap in r²SCAN is typically 0 to 15% below the measured edge of absorption, by our tests."], "caution": "Some of these results are doubtful; see the notes after them.", "structure": {"cell": {"a": 4.806, "b": 5.69, "c": 5.111, "beta": 91.41}, "sites": [["Sc", "2e", 0, 0.177, 0.25], ["Ta", "2f", 0.5, 0.6777, 0.25], ["O", "4g", 0.2358, 0.1159, 0.5944], ["O", "4g", 0.2824, 0.3932, 0.0646]], "relaxed_in": "r²SCAN", "starting_structure": "a calculated one from the Materials Project"}, "values": {"host_band_gap_eV": 5.8, "stable_charges": null, "transition_levels": [{"charges": "+3/+2", "above_valence_band_eV": 0.63, "below_conduction_band_eV": 5.17}, {"charges": "+2/+1", "above_valence_band_eV": 0.8, "below_conduction_band_eV": 5.0}, {"charges": "+1/0", "above_valence_band_eV": 1.15, "below_conduction_band_eV": 4.65}, {"charges": "0/-2", "above_valence_band_eV": 2.62, "below_conduction_band_eV": 3.18}], "formation_energy_with_fermi_level_at_valence_band_top_eV": {"+3": 0.28, "+2": 0.92, "+1": 1.72, "0": 2.87, "-1": 5.93, "-2": 8.12}, "formation_energy_with_fermi_level_in_mid_gap_eV": 2.31, "growth_for_these_energies": {"favours_the_defect": "most", "chemical_potentials_from_elements_at_0_K_eV": {"O": -1.1}, "in_equilibrium_with": ["O₂ gas at 1000 K and 1 bar"]}, "opposite_growth": {"chemical_potentials_from_elements_at_0_K_eV": {"O": -4.5}, "in_equilibrium_with": ["elemental Ta", "solid Sc₂O₃ from the Materials Project"], "adds_to_formation_energy_eV": 3.4}, "unpaired_electrons": {"+3": 1, "+2": 0, "+1": 1, "0": 0, "-2": 0}, "capture_of_a_carrier": {"charge_before": -1, "captures": "hole", "zero_phonon_line_eV": 3.06, "relaxation_energy_eV": 2.15, "mean_phonon_energy_meV": null, "huang_rhys_factor": null, "classical_barrier_to_nonradiative_capture_eV": null, "emission_peak_if_radiative_eV": 0.91, "emission_width_at_300_K_eV": 0.84}}, "ground_state": {"method": "r²SCAN", "program": "our DFT code", "energy_above_hull_meV_per_atom": 0, "magnetic_order": "none"}, "notes_on_the_results": {"notes": ["Aligned by the mean electrostatic potential, HSE06's valence-band top lies 0.70 eV below r²SCAN's, and its conduction-band bottom 0.45 eV above r²SCAN's, whose gap is 4.65 eV with the supercell's settings. These values leave out spin–orbit coupling, which hardly changes the ground state's gap. Unless it is said below, a deep level stays put while those edges move, so its depth changes by that edge's shift.", "The formation energies and levels are from single points in our DFT code with r²SCAN, at the same k-point, on the structures that VASP relaxed: the perfect cell's and the defect's at charges of +4, +3, +2, +1, 0, −1 and −2, and also as the trapped hole distorts it. The elements' energies are our DFT code's too, as the chemical potentials are. The structures, the spins, the orbitals that decide which states count, the changes in the larger supercell and the relaxation that follows a capture are VASP's. So are r²SCAN's own gap and band edges above, and the energy by which the perfect crystal traps a carrier, which therefore compares only roughly with the energies here.", "With r²SCAN, VASP also relaxed the states that are stable or nearly so in a larger supercell, of 240 atoms whose images lie 15.4 Å apart, and corrected them likewise. That changed their energies by −0.11 eV at +3, +0.01 eV at +2, −0.02 eV at +1, −0.01 eV at 0, 0.00 eV at −1 and −0.01 eV at −2. The results include those changes, while the structures, the relaxation that follows a capture and any other state's energy are the first cell's. Counting from the valence-band top, the first cell alone gave (+3/+2) at 0.51 eV; (+2/+1) at 0.83 eV; (+1/0) at 1.14 eV; (0/−2) at 2.62 eV. A still larger cell might move (+3/+2) by up to as much again, either way.", "The level (0/−2) takes more than one electron at once (negative U), and there the charge −1 lies 0.44 eV higher.", "At a charge of −2, it has 2 Ta at 2.12 Å, 4 O at 2.19 to 2.51 Å and 2 Sc at 2.21 to 2.27 Å, and one O atom has moved 0.9 Å away from it. At a charge of 0, it has 1 O at 1.50 Å. At a charge of +1, with one unpaired electron and 77% of the atoms' spin on three O, it has 1 O at 1.43 Å. At a charge of +2, it has 2 O at 1.44 to 1.55 Å. At a charge of +3, with one unpaired electron and 61% of the atoms' spin on three O, it has 2 O at 1.43 Å.", "From its element at 0 K, whatever else that would form, it costs 1.10 eV less.", "At a charge of −1 the defect can capture a hole from the valence-band top, which frees 3.06 eV. The atoms then rearrange, by 15.6 amu^½ Å in mass-weighted distance, and give 2.15 eV to phonons, so the emission peaks at 0.91 eV. Of that relaxation, 0.28 eV is the correction for the cell's size, mostly for the ions' polarisation beyond it. The motion and its forces are only those within the cell. An atom moves by 1.5 Å or more, so that distance is too long if a like site lies nearer. By the forces that set off that motion, the phonons' mean energy is 34 meV, and so the Huang–Rhys factor is 62. That makes the band 0.64 eV wide at half its height in the cold, and 0.84 eV at 300 K. The two states' parabolas cross 0.10 eV up, which is the classical barrier to capture without light. Any error in HSE06's gap passes into these energies. This capture is at the level (0/−1), 3.06 eV above the valence-band top and 2.74 eV below the conduction-band bottom. That isn't among the levels above, since the state at a charge of −1 misses being stable by 0.44 eV where it comes nearest. In that state, with one unpaired electron and 84% of the atoms' spin on two O, it has 2 O at 1.95 to 2.32 Å, 2 Ta at 2.12 to 2.16 Å and 1 Sc at 2.22 Å, and one O atom has moved 0.8 Å away from it. One pair of parabolas doesn't describe so long a move, so the phonons' energy, the Huang–Rhys factor and the barrier can't be trusted. The hole is taken from its band's edge, though by this method it first traps itself in this crystal, by 0.59 eV, which would lower the zero-phonon line by as much. In our tests in GaN, this method's emission peaks were 0.15 to 0.9 eV too low.", "A separate search, for the crystal's doping limits, found this defect lower in the first supercell, with a formation energy at the valence-band top of 13.58 eV at a charge of −3 (for a charged state, that is VASP's energy plus the two codes' difference in this study). So which charges are stable isn't settled, nor is any level or energy that this undercuts.", "These numbers aren't settled, and are only for information. The charges that came out stable are +3, +2, +1, 0 and −2.", "With the Fermi level at the valence-band top, the formation energy is 1.63 eV at a charge of +4. By these runs that charge is never stable, and in a larger cell the defect may not keep it.", "O₂ is taken as no richer than at 1000 K and 1 bar, and all else is at 0 K. With the Fermi level less than 1.74 eV below the conduction-band bottom its energy is below zero, so it would form until it had pushed the Fermi level back.", "The level (+3/+2) lies inside r²SCAN's own valence band, and would leave the gap if it moved with that edge to HSE06's. By this method, the last hole at a charge of +3 is bound hardly more deeply, if at all, than one that traps itself in the perfect crystal, which gains 0.59 eV with its self-interaction avoided. So it may belong or pass to the host, and that charge may not be stable. The charge +2 is stable by only 0.09 eV, which is within this method's error, so it may not be stable at all. Each charge's spin was chosen in PBEsol, at a k-point that splits degenerate levels, so a higher one may be the true one. Only its likeliest places were calculated, so a lower one may have been missed. Only the nearest neighbours are listed, so longer bonds may be left out. In such a compound of Ta, HSE06's gap may be too wide as well as too narrow, and the levels' depths err with it. The edges' error also passes into the formation energies of charged states, and of those with a shallow or localised carrier.", "The remaining notes are on the crystal's structure and ground state.", "Learned potentials relaxed some other structures of this formula and put them higher, and DFT didn't calculate them, so one may still be lower."]}, "run_times": {"this_property": ["Our DFT code, r²SCAN single point, 10 runs: from 14 s (12 atoms, 72 k-points) to 2.3 min (97 atoms, 1 k-point, spin-polarised, charged cell) on 4 vCPUs, summing to 11 min.", "Our DFT code, HSE06 single point with band energies (12 atoms, 40 k-points, bands at 13 k-points): 68 s on 16 vCPUs (AMD EPYC).", "Our DFT code, r²SCAN single point with band energies, 2 runs (12 atoms, 144 k-points): 10 s (bands at 4 k-points) and 27 s (bands at 18 k-points) on 4 vCPUs.", "Our DFT code, r²SCAN DFPT Γ-point phonons, permittivity and Born charges with their ground state (12 atoms, 72 k-points, further k-points of its own for the field's response): 18 s on 16 vCPUs (AMD EPYC).", "pydefect, finite-size charge corrections, 56 runs: 2 to 5 s each on 4 vCPUs, summing to 2.2 min.", "Its runs, timed or not, include those on the perfect crystal, and any on an element, but not those behind its hull of competing phases."]}}